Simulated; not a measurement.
{"formula": "Nb2C", "space_group": "P-3m1", "property": "surface energy and work function", "of": {"face": "(1 0 -1 0)", "termination": "Nb, with C at 0.90 Å beneath it as cut"}, "method": {"name": "r²SCAN on a slab", "program": "dft", "known_error": "In our r²SCAN tests, work functions were 0.2 eV too low on average and up to 0.7 (37 faces of 16 crystals), and five elements' mean surface energies within 21% of measurement; compounds' are untested."}, "notes": ["The surface stress is rough: in our test on one face of a metal, it went from 0.8 to 1.9 N/m with the mesh and the thickness.", "The cut breaks 51.2 Nb–Nb (3.08 to 3.13 Å) and 12.8 Nb–C (2.20 Å) bonds per nm², for the two new faces together.", "The slab is bare and stoichiometric. A learned potential (PET-OMat) chose its cut and starting positions, from which r²SCAN relaxed it. A reconstruction may have been missed, and no other thickness was tried.", "The remaining notes are on the crystal's structure and ground state.", "A real form can lie above another if it is made at high pressure or temperature. DFT can also misrank two forms, as r²SCAN puts rutile above anatase, and hcp Co above bcc."], "caution": "The crystal's structure or ground state is in some doubt; see the notes after the results.", "structure": {"cell": {"a": 3.133, "c": 4.983}, "sites": [["Nb", "2d", "1/3", "2/3", 0.2504], ["C", "1a", 0, 0, 0]], "relaxed_in": "r²SCAN", "starting_structure": "a calculated one from the Materials Project", "slab": {"atoms": 18, "thickness_A": 16.3, "surface_cell": {"a": 3.13, "b": 4.98, "gamma": 90.0}}}, "values": {"surface_energy_J_per_m2": 3.26, "work_function_eV": 3.23, "tensile_surface_stress_averaged_over_directions_N_per_m": 2.9, "outer_atoms_move_out_from_slab_middle_A": {"Nb": -0.25}}, "ground_state": {"method": "r²SCAN", "program": "dft", "energy_above_hull_meV_per_atom": 11, "magnetic_order": "none"}, "notes_on_the_results": {"notes": ["The remaining notes are on the crystal's structure and ground state.", "The crystal lies 11 meV per atom above another structure of this formula, one from the Materials Project in space group Pnma."]}, "run_times": {"this_property": ["The learned potential PET-OMat, first guess at the structure, which DFT may not use (3 atoms): 9 s on 4 vCPUs (Intel Xeon).", "The learned potential PET-OMat, screening and relaxations of candidate slabs, 3 runs (at most 112 atoms): from 19 s (1 face) to 83 s (12 faces) on 16 vCPUs (AMD EPYC), summing to 2.3 min.", "r²SCAN relaxation in a fixed cell (9 atoms, 144 k-points, cell with vacuum, 4 steps): 13 s on 4 vCPUs (AMD EPYC).", "r²SCAN relaxation in a fixed cell, 2 runs (cell with vacuum): 24 s (18 atoms, 96 k-points, 7 steps) and 29 s (21 atoms, 84 k-points, 6 steps) on 16 vCPUs (AMD EPYC).", "r²SCAN single point, 4 runs: from 12 s (3 atoms, 4,536 k-points) to 35 s (3 atoms, 5,040 k-points) on 4 vCPUs (AMD EPYC), summing to 93 s.", "r²SCAN single point, 2 runs (cell with vacuum): 21 s (18 atoms, 198 k-points) and 34 s (21 atoms, 180 k-points) on 16 vCPUs (AMD EPYC).", "Together these used 73 vCPU-minutes.", "These runs were for 3 cuts of its faces together."]}}